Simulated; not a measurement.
{"subject": "A step of wet etching: the Zr–O bond of Zr(OH)₃–OZr(OH)₃, attacked in water by water, with 3 further water molecules", "context": "The cluster is a free molecule that stands for one site of ZrO₂, with no lattice to hold it. A metal starts with at most four neighbours here, fewer than it has in many solids, and so may react far more easily than its film. Its levels include its uptake of water, which is taken to be fast, so they aren't like for like with a nonmetal's. It can take up only the case's own few waters, which it shares with any second metal, so it may still have too few. The etchant is met in rinses and every aqueous bath. Clusters and etchants are crossed systematically, so this needn't be a workable etch, and one step's rate isn't a film's etch rate.", "cluster_smiles": "[OH][Zr]([OH])([OH])[O:2][Zr:1]([OH])([OH])[OH]", "etchant_smiles": "[OH2:3]", "numbered_atoms": "1 is the centre, 2 leaves it, and 3 or an atom like it attacks. Protons on N, O, S and halogens are free to move, so the names are of the starting forms.", "total_charge": 0, "method": {"search": "A learned potential (OrbMol-v2), with a correction for the solvent that we fitted to DFT, searched at random for the complexes, intermediates and saddles, with protons passing directly or by way of the other molecules. It kept only paths on which the named etchant breaks the named bond, though a water may bind the centre too, and which leave the cluster's other bonds whole. So an attack by another of the molecules, on another bond or on a capping group may be faster. It also left out structures with a further bridge to a metal, which can be much lower. Most of that search ran on a quicker network that we taught to copy the potential, which then refined the lowest. A second search tried more of the waters on each metal, and other ways of sharing them and their protons, at the minima and saddles of the likelier paths, and a third did so again at those that then seemed to decide the barrier. DFT converged those that seemed clearly lower, and ωB97M-V chose among them. B3LYP-D4 binds each of a metal's ligands about 10 kJ/mol more weakly than ωB97M-V. That, and its liking for H₃O⁺, were then allowed for in choosing those forms, the paths and the side wells. All structures are closed shells, so no path by way of radicals, or of the solid's own electrons and holes, was searched.", "structures_and_vibrations": "B3LYP-D4 in PySCF, in a C-PCM continuum of water with SMD's radii (but at least 2 Å for metals), then converged the lowest candidates, followed each saddle downhill to both its ends by relaxations in short steps, and gave the vibrations, by differences of its forces. Its basis is def2-SVP on H to F, and def2-TZVP on heavier atoms without the main groups' f functions, with diffuse functions on N, chalcogens and halogens. Every structure, vibration and energy here is from DFT or beyond. ", "energies": "Final energies are single points by PySCF, in the def2-TZVPD basis with density fitting, in SMD's continuum of water at 25 °C, with SMD18's radii for Br and I and at least 2 Å for each metal. Elements past Kr have def2's scalar-relativistic core potentials, and there is no other relativity, no spin–orbit coupling and no counterpoise correction. The second continuum is C-PCM, with 1.2 times the van der Waals radii (1.32 Å for H, and at least 2.4 Å for metals) and no surface tensions. The values in a vacuum are on the same structures. There most ions with two or more negative charges don't bind their last electrons, which only the basis holds in. CCSD(T) is a composite estimate of its basis limit in a vacuum, with ωB97M-V's solvation energy added: Hartree–Fock in quadruple zeta, MP2's correlation extrapolated from triple and quadruple zeta (both by PySCF), and Psi4's DLPNO-CCSD(T) less its local MP2 in triple zeta, with its normal cut-offs, but for a tight one on pairs and looser ones on triples. The bases are jun-cc-pV(n+d)Z for H, B to F and Al to Cl, cc-pwCVnZ for the d block, and aug-cc-pwCVnZ less its highest diffuse shell for the heavier p block, with core potentials from Cu on. The d block's outer cores and the heavier p block's d shells are correlated, and other cores are frozen. On 14 small reactions of ours, the local approximation was 0.014 eV (0.6% of their mean size) from canonical CCSD(T) on average, and at most 0.04 eV (3%), and bound every complex a little too weakly.", "charges_and_bond_orders": "Charges, Wiberg's bond orders (both in intrinsic atomic orbitals) and frontier levels are ωB97M-V's in SMD. Atoms are numbered by their lines in that point's own structure, and angles are in degrees.", "free_energies": "A free energy adds to each method's energy the zero-point and thermal terms of a rigid rotor and harmonic oscillator, with Grimme's free-rotor entropy for soft modes, at 1 mol/L. Each state is the lowest arrangement that was found for it, with no symmetry number or entropy of conformers, so values are for one bond. Changes of conformer and of hydrogen bonds, the moves of protons away from an intermediate's centre or within the reactants' and products' complexes, and a metal's uptake of water are all taken to be fast.", "barriers_and_rates": "The barrier is the largest rise in free energy along the path, from the separate reactants, their complex, or any intermediate that is reached before that rise's top. B3LYP-D4, with estimated thermal terms, judges which minima off the path are so reached. But where such a minimum seemed deep enough to raise the barrier, and its way in lay within about 30 kJ/mol of that top, ωB97M-V at 25 °C settles it for all methods. Every method's barrier is along the path that is lowest by ωB97M-V, which needn't be its own lowest. Rates are Eyring's, with no tunnelling or recrossing. The continuum is that of pure water at 25 °C at every temperature, which is a rough stand-in for a hot or concentrated bath, and its own entropy is counted in the energy. Bringing molecules together costs a gas's entropy here, so a barrier from the separate reactants probably grows too fast with temperature, by roughly 15 kJ/mol in 100 K, and these rates give no reliable activation energy."}, "known_errors": "These calculations missed their check against measurements, in every method. On 31 measured rates of molecules in water, ωB97M-V's barriers are 13 kJ/mol (17%) off on average, which is over a hundredfold in rate. It orders 49 of 53 clearly different pairs of molecules' rates rightly, but its differences are about as far off as the measured ones are large. Against 19 etch rates of Si, Ge and their compounds, each taken as one site's barrier, it's 27 kJ/mol (30%) off, and orders only 16 of 21 clear pairs rightly, so it doesn't predict selectivities. Its 22 activation energies are 30 kJ/mol (51%) too low on average. No molecule tested an oxidation, fluoride's attack on Si, or any bond of Si or Ge but Si–O, and nothing tested HfO₂, ZrO₂, a low-k film or any III–V compound but AlN. For metals, ωB97M-V's barriers are 15 kJ/mol (29%) too low on average for eight exchanges on dissolved Al and Ga. Against nine etch rates of metals' oxides they are 44 (54%) too low, and order only 8 of 14 clear pairs rightly. In our own tests, three new searches in place of the one, with an earlier and less thorough way of following them up, moved 102 barriers by 4 kJ/mol (6%) on average, 13 of them by over 10, and by at most 26. Converging and vibrating the structures again in a triple-zeta basis on every atom moved 21 smaller cases' barriers by 1.2 kJ/mol (1.4%) on average, and by at most 4. The forces leave out the grid's response. Adding it, on a finer grid, moved 34 structures' free energies by 0.3 kJ/mol on average (0.4% of a typical barrier), and by at most 3.", "separate_reactants": {"about": "The zero of every level is the cluster alone at 1 mol/L, and the etchant together with its waters at 13.8 mol/L, which is pure water's 55.3 shared among such clusters, each in the continuum. Its metal has taken up no more water there, so the other levels include any that it then binds.", "cluster": {"centre": "Zr6", "centre's_charge": 1.84, "centre's_neighbours": [{"atoms": "Zr6–O5", "group": "O(Zr), which leaves", "length_ang": 1.965, "bond_order": 0.93, "charge": -0.84, "hydrogen_bonds_accepted": 0}, {"atoms": "Zr6–O7", "group": "OH", "length_ang": 2.01, "bond_order": 0.8, "charge": -0.86, "hydrogen_bonds_accepted": 1, "angle_from_the_leaving_atom": 103}, {"atoms": "Zr6–O8", "group": "OH", "length_ang": 1.994, "bond_order": 0.86, "charge": -0.87, "hydrogen_bonds_accepted": 0, "angle_from_the_leaving_atom": 111}, {"atoms": "Zr6–O9", "group": "OH", "length_ang": 1.986, "bond_order": 0.89, "charge": -0.86, "hydrogen_bonds_accepted": 0, "angle_from_the_leaving_atom": 114}], "highest_filled_eV": -10.892, "lowest_empty_eV": 0.507}, "etchant_with_its_waters": {"molecules": "4 H₂O", "highest_filled_eV": -11.552}}, "mechanism": "hydrolysis, in which the metal's uptake of water isn't counted as a step of its own", "lowest_path_found": [{"point": "the reactants' complex", "molecules": "Zr₂H₁₄O₁₁", "free_energy_at_25_C_kJ_per_mol": {"ωB97M-V": -88.5, "PBE0-D3(BJ)": -58.5, "r²SCAN-D4": -81.2, "LC-ωPBE-D3(BJ)": -84.5, "ωB97M-V in C-PCM": -132.0}, "energy_without_thermal_terms_by_ωB97M-V_kJ_per_mol": -139.7, "centre": "Zr6", "centre's_charge": 1.72, "centre's_neighbours": [{"atoms": "Zr6–O5", "group": "OH(Zr), which leaves", "length_ang": 2.221, "bond_order": 0.41, "charge": -0.84, "hydrogen_bonds_accepted": 0}, {"atoms": "Zr6–O7", "group": "OH", "length_ang": 2.092, "bond_order": 0.61, "charge": -0.86, "hydrogen_bonds_accepted": 1, "angle_from_the_leaving_atom": 85}, {"atoms": "Zr6–O8", "group": "OH", "length_ang": 2.058, "bond_order": 0.7, "charge": -0.84, "hydrogen_bonds_accepted": 1, "angle_from_the_leaving_atom": 85}, {"atoms": "Zr6–O9", "group": "OH", "length_ang": 2.035, "bond_order": 0.8, "charge": -0.89, "hydrogen_bonds_accepted": 0, "angle_from_the_leaving_atom": 177}, {"atoms": "Zr6–O11", "group": "OH₂", "length_ang": 2.364, "bond_order": 0.28, "charge": -0.7, "hydrogen_bonds_accepted": 0, "angle_from_the_leaving_atom": 86}, {"atoms": "Zr6–O12", "group": "OH", "length_ang": 2.019, "bond_order": 0.82, "charge": -0.87, "hydrogen_bonds_accepted": 0, "angle_from_the_leaving_atom": 90}], "imaginary_modes_counted_as_real_per_cm": ["52i"]}, {"point": "saddle 1", "what": "Between the two ends of its descents, Zr6–O5 breaks.", "unstable_mode_per_cm": "56i", "that_mode_mostly_changes": ["O5–Zr6"], "free_energy_at_25_C_kJ_per_mol": {"ωB97M-V": -35.6, "PBE0-D3(BJ)": -12.7, "r²SCAN-D4": -34.3, "LC-ωPBE-D3(BJ)": -33.0, "ωB97M-V in C-PCM": -73.4}, "energy_without_thermal_terms_by_ωB97M-V_kJ_per_mol": -92.2, "centre": "Zr6", "centre's_charge": 1.75, "centre's_neighbours": [{"atoms": "Zr6–O5", "group": "OH₂(Zr), which leaves", "length_ang": 2.759, "bond_order": 0.1, "charge": -0.69, "hydrogen_bonds_accepted": 0}, {"atoms": "Zr6–O7", "group": "OH", "length_ang": 1.975, "bond_order": 0.94, "charge": -0.82, "hydrogen_bonds_accepted": 0, "angle_from_the_leaving_atom": 85}, {"atoms": "Zr6–O8", "group": "OH₂", "length_ang": 2.267, "bond_order": 0.34, "charge": -0.74, "hydrogen_bonds_accepted": 0, "angle_from_the_leaving_atom": 82}, {"atoms": "Zr6–O9", "group": "OH", "length_ang": 1.988, "bond_order": 0.9, "charge": -0.84, "hydrogen_bonds_accepted": 0, "angle_from_the_leaving_atom": 171}, {"atoms": "Zr6–O11", "group": "OH", "length_ang": 2.08, "bond_order": 0.63, "charge": -0.86, "hydrogen_bonds_accepted": 1, "angle_from_the_leaving_atom": 79}, {"atoms": "Zr6–O12", "group": "OH", "length_ang": 2.072, "bond_order": 0.67, "charge": -0.9, "hydrogen_bonds_accepted": 1, "angle_from_the_leaving_atom": 63}]}, {"point": "the products' complex", "molecules": "ZrH₈O₆ + ZrH₆O₅", "free_energy_at_25_C_kJ_per_mol": {"ωB97M-V": -45.8, "PBE0-D3(BJ)": -25.6, "r²SCAN-D4": -43.1, "LC-ωPBE-D3(BJ)": -44.2, "ωB97M-V in C-PCM": -84.5}, "energy_without_thermal_terms_by_ωB97M-V_kJ_per_mol": -98.5, "centre": "Zr6", "centre's_charge": 1.79, "centre's_neighbours": [{"atoms": "Zr6–O5", "group": "OH(Zr), which leaves", "length_ang": 6.335, "bond_order": 0, "charge": -0.88, "hydrogen_bonds_accepted": 0}, {"atoms": "Zr6–O7", "group": "OH", "length_ang": 1.952, "bond_order": 0.99, "charge": -0.8, "hydrogen_bonds_accepted": 0}, {"atoms": "Zr6–O9", "group": "OH", "length_ang": 2.048, "bond_order": 0.7, "charge": -0.86, "hydrogen_bonds_accepted": 1}, {"atoms": "Zr6–O10", "group": "OH", "length_ang": 2.046, "bond_order": 0.71, "charge": -0.85, "hydrogen_bonds_accepted": 1}, {"atoms": "Zr6–O11", "group": "OH₂", "length_ang": 2.265, "bond_order": 0.34, "charge": -0.75, "hydrogen_bonds_accepted": 0}, {"atoms": "Zr6–O12", "group": "OH", "length_ang": 2.016, "bond_order": 0.81, "charge": -0.89, "hydrogen_bonds_accepted": 0}]}], "barrier": {"at_25_C_kJ_per_mol": {"ωB97M-V": 52.9, "PBE0-D3(BJ)": 45.8, "r²SCAN-D4": 46.9, "LC-ωPBE-D3(BJ)": 51.5, "ωB97M-V in C-PCM": 58.6}, "range_over_the_methods_kJ_per_mol": 12.8, "that_range_as_percent_of_ωB97M-V's_barrier": 24, "by_ωB97M-V_it_runs": "from the reactants' complex to saddle 1", "its_parts_by_ωB97M-V_kJ_per_mol": {"energy_in_a_vacuum": 24.3, "the_continuum": 23.3, "zero_point_energy": 0.5, "thermal_enthalpy": -4.4, "minus_T_times_entropy": 9.1}, "the_same_rise_by_the_structures'_B3LYP-D4_kJ_per_mol": 49.2}, "rates": [{"celsius": 25, "barrier_by_ωB97M-V_kJ_per_mol": 52.9, "log10_of_the_rate_per_second_in_pure_water": {"ωB97M-V": 3.5, "PBE0-D3(BJ)": 4.8, "r²SCAN-D4": 4.6, "LC-ωPBE-D3(BJ)": 3.8, "ωB97M-V in C-PCM": 2.5}}, {"celsius": 80, "barrier_by_ωB97M-V_kJ_per_mol": 54.4, "log10_of_the_rate_per_second_in_pure_water": {"ωB97M-V": 4.8, "PBE0-D3(BJ)": 5.9, "r²SCAN-D4": 5.7, "LC-ωPBE-D3(BJ)": 5.0, "ωB97M-V in C-PCM": 4.0}}, {"celsius": 160, "barrier_by_ωB97M-V_kJ_per_mol": 56.8, "log10_of_the_rate_per_second_in_pure_water": {"ωB97M-V": 6.1, "PBE0-D3(BJ)": 7.0, "r²SCAN-D4": 6.8, "LC-ωPBE-D3(BJ)": 6.3, "ωB97M-V in C-PCM": 5.4}}], "net_reaction": {"about": "That bond's reaction with the neutral reagent, between separate molecules in the continuum with no explicit water, each at 1 mol/L but for water, which is pure. Against eight measured equilibria, ωB97M-V's net reactions are 28 kJ/mol (109%) too favourable for the four in which HF replaces a borate's OH, and 6 (47%) off on average for the rest.", "smiles": "O + [OH][Zr]([OH])([OH])[O][Zr]([OH])([OH])[OH] >> [OH][Zr]([OH])([OH])[OH] + [OH][Zr]([OH])([OH])[OH]", "free_energy_at_25_C_kJ_per_mol": {"ωB97M-V": 3.5, "PBE0-D3(BJ)": 7.0, "r²SCAN-D4": 6.9, "LC-ωPBE-D3(BJ)": 4.0, "CCSD(T)": 14.0, "ωB97M-V in C-PCM": -0.5}, "energy_without_thermal_terms_by_ωB97M-V_kJ_per_mol": 39.0}, "starts_in_the_search": 11563, "series": ["M(OH)₃–OM(OH)₃, in which what changes is the element M", "Zr(OH)₃–OZr(OH)₃ with each etchant"], "structures_ang": {"the separate cluster": ["O -2.193 0.197 0.410", "Zr -0.830 1.626 0.613", "O -0.705 2.315 2.484", "O -1.152 3.175 -0.607", "O 0.803 0.642 0.095", "Zr 1.154 -1.198 -0.498", "O -0.678 -2.026 -0.481", "O 2.355 -2.143 0.782", "O 2.017 -1.304 -2.283", "H -1.859 -0.671 0.086", "H -0.730 1.782 3.292", "H -1.416 3.128 -1.537", "H -1.011 -2.685 -1.108", "H 2.250 -2.194 1.743", "H 1.997 -0.644 -2.992"], "the reactants' complex": ["O 1.989 -0.766 1.207", "Zr 1.811 -0.744 -1.091", "O 1.946 -2.745 -1.108", "O 3.757 -0.198 -0.976", "O -0.285 -0.772 -0.534", "Zr -1.689 0.108 0.944", "O -0.798 1.936 0.455", "O -0.322 -0.536 2.341", "O -2.945 1.019 2.262", "O 1.394 1.475 -0.757", "O -2.960 0.789 -0.929", "O -2.895 -1.497 0.732", "O 1.541 -0.536 -3.067", "H 1.125 -0.662 1.729", "H 2.019 -3.403 -0.405", "H 4.237 0.228 -0.253", "H -0.700 -1.555 -0.927", "H -0.366 -0.254 3.265", "H -2.806 1.908 2.616", "H 2.107 2.010 -0.377", "H 0.527 1.727 -0.270", "H -3.426 0.108 -1.440", "H -2.529 1.365 -1.580", "H 2.647 -0.189 1.623", "H -3.573 -1.750 0.093", "H 1.470 0.247 -3.629", "H -1.278 2.685 0.076"], "saddle 1": ["O 0.898 -1.139 1.581", "Zr 0.576 0.906 1.986", "O -0.242 2.719 1.599", "O 2.524 1.411 2.082", "O 0.801 0.964 -0.382", "Zr -0.440 -0.745 -2.158", "O -0.394 0.781 -3.411", "O -0.330 -2.154 -0.386", "O -1.119 -2.174 -3.362", "O 0.231 0.752 3.957", "O -2.056 -0.063 -1.040", "O 1.616 -0.925 -1.979", "O -1.559 0.185 1.477", "H 1.817 -1.441 1.622", "H 2.007 -1.722 -1.593", "H 3.132 1.565 1.346", "H 0.892 1.851 -0.765", "H 0.185 -1.778 0.434", "H -1.213 -3.109 -3.128", "H -0.228 1.393 4.518", "H -1.184 -2.468 -0.050", "H -0.989 2.958 1.035", "H -2.567 0.678 -1.398", "H 1.494 0.393 -0.806", "H -1.787 0.106 0.486", "H -1.782 -0.676 1.864", "H -0.286 1.733 -3.528"], "the products' complex": ["O -2.912 -1.376 1.560", "Zr -1.034 -0.845 2.117", "O -1.454 1.082 0.894", "O -1.549 0.113 3.814", "O -0.425 -2.566 2.979", "Zr 1.197 0.831 -2.117", "O 0.688 0.302 -3.926", "O -0.487 -1.741 0.056", "O 1.618 -1.032 -1.375", "O -0.614 1.578 -1.531", "O 1.780 1.385 0.000", "O 2.662 2.133 -2.590", "O 0.895 -0.027 1.890", "H -3.412 -1.216 0.749", "H -1.133 1.254 -0.048", "H -0.976 0.687 4.341", "H 0.326 -1.494 -0.480", "H -1.192 -1.951 -0.575", "H 1.851 -1.749 -1.982", "H -0.130 -3.356 2.505", "H -1.339 1.628 -2.171", "H 1.713 2.316 0.261", "H 1.417 0.817 0.791", "H -2.379 1.368 0.919", "H 2.842 2.379 -3.509", "H 1.623 -0.558 2.245", "H 0.424 0.040 -4.814"]}, "run_times": ["search by a learned potential (OrbMol-v2) plus a model of solvation (27 atoms): 525 s on 32 vCPUs (Intel Xeon).", "convergence of saddles, with the descents to their ends, by B3LYP-D4 in C-PCM water, in PySCF, 3 runs (27 atoms): 1,062 to 2,088 s each on 16 vCPUs (AMD EPYC, Intel Xeon).", "relaxation of the lowest candidates by B3LYP-D4 in C-PCM water, in PySCF, 5 runs (27 atoms): 103 to 688 s each on 16 vCPUs (AMD EPYC, Intel Xeon).", "search by a learned potential (OrbMol-v2) plus a model of solvation, 5 runs (12 to 27 atoms): 147 to 1,132 s each on 16 vCPUs (AMD EPYC, Intel Xeon).", "vibrations by B3LYP-D4 in C-PCM water, in PySCF, 3 runs (27 atoms): 656 to 877 s each on 32 vCPUs (AMD EPYC, Intel Xeon).", "def2-TZVPD single points in PySCF, in four functionals in SMD water, and in ωB97M-V also in C-PCM and a vacuum, 6 runs (27 atoms): 758 to 933 s each on 8 vCPUs (AMD EPYC, Intel Xeon).", "relaxation of the lowest candidates by B3LYP-D4 in C-PCM water, in PySCF (15 atoms): 233 s on 8 vCPUs (AMD EPYC).", "vibrations by B3LYP-D4 in C-PCM water, in PySCF (15 atoms): 340 s on 16 vCPUs (AMD EPYC).", "relaxation of the lowest candidates by B3LYP-D4 in C-PCM water, in PySCF, 3 runs (3 to 12 atoms): 17 to 136 s each on 4 vCPUs (AMD EPYC).", "vibrations by B3LYP-D4 in C-PCM water, in PySCF, 3 runs (3 to 12 atoms): 7 to 235 s each on 4 vCPUs (AMD EPYC, Intel Xeon).", "search by a learned potential (OrbMol-v2) plus a model of solvation, 2 runs (3 to 9 atoms): 10 to 228 s each on 4 vCPUs (AMD EPYC).", "def2-TZVPD single points in PySCF, in four functionals in SMD water, and in ωB97M-V also in C-PCM and a vacuum, 4 runs (3 to 15 atoms): 18 to 511 s each on 4 vCPUs (AMD EPYC)."]}